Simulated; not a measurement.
{"formula": "Ca2In2O5", "space_group": "Ima2", "property": "band gap", "method": {"name": "HSE06, without phonons or spin–orbit coupling, but for the values that name the coupling", "program": "dft", "known_error": "In our tests on 31 oxides and halides of Zn, Cd, Ga, In, Ge, Sn or Sb, HSE06's gap was nearly always narrower than the measured one, by 0.55 eV on average."}, "caution": "The crystal's structure or ground state is in some doubt; see the notes after the results.", "structure": {"cell": {"a": 15.038, "b": 5.889, "c": 5.76}, "sites": [["Ca", "8c", 0.1103, 0.0164, 0], ["In", "4a", 0, 0, 0.4731], ["In", "4b", 0.25, 0.547, 0.0196], ["O", "4b", 0.25, 0.619, 0.38], ["O", "8c", 0.0335, 0.7392, 0.2292], ["O", "8c", 0.1395, 0.1138, 0.4017]], "relaxed_in": "r²SCAN", "starting_structure": "a guess, made by putting other elements into another crystal's structure, and relaxing or resizing it with learned potentials"}, "values": {"band_gap_eV": 2.38, "gap_type": "direct", "valence_top_at": "Γ", "conduction_bottom_at": "Γ", "least_direct_gap_eV": 2.38, "band_gap_with_spin_orbit_eV": 2.38}, "ground_state": {"method": "r²SCAN", "program": "dft", "energy_above_hull_meV_per_atom": 101, "band_gap_eV": 1.52, "magnetic_order": "none"}, "notes_on_the_results": {"notes": ["Spin–orbit coupling doesn't change the gap in r²SCAN on this structure, and so is taken not to change HSE06's.", "The remaining notes are on the crystal's structure and ground state.", "Another structure of this formula, one from the Materials Project in space group Pnma, lies 31 meV per atom below the crystal."]}, "run_times": {"this_property": ["HSE06 single point (18 atoms, 32 k-points): 80 s on 16 vCPUs (AMD EPYC).", "r²SCAN+SOC single point with band energies (18 atoms, 32 k-points, with a search for the band edges): 4.9 min on 16 vCPUs (Intel Xeon).", "Together these used 99 vCPU-minutes.", "Of these, the runs added for a study of the band edges with spin–orbit coupling used 78 vCPU-minutes."]}}